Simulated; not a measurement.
{"defect": "C in place of O", "place": "6.7 Å from the electrode's outer plane at interface 1, in the orthorhombic Hf₀.₅Zr₀.₅O₂", "stack": "orthorhombic Hf₀.₅Zr₀.₅O₂ between TiN(111) electrodes with 5.6 more O per nm²", "series": ["C in place of O, in a stack of orthorhombic Hf₀.₅Zr₀.₅O₂ between TiN(111) electrodes with 5.6 more O per nm², by its depth", "Impurities in place of O in the middle of the oxide, in a stack of orthorhombic Hf₀.₅Zr₀.₅O₂ between TiN(111) electrodes with 5.6 more O per nm², by the element", "C in place of O in the middle of the oxide, for orthorhombic Hf₀.₅Zr₀.₅O₂ between electrodes, by the electrode"], "model": "The clean cell has 374 atoms and an area of 160 Å², with sides of 15.2 and 10.5 Å. It repeats the electrode and the oxide with no vacuum, so it's a shorted capacitor with two interfaces, whose outer planes of metal are 18.1 Å apart. The electrode is 7 atomic planes of rock-salt TiN(111), ending in Ti. It's strained by +1.6% and +1.3% in the plane, to fit the oxide, which has r²SCAN's lattice. The oxide has 9 O atoms beyond its formula for each interface. Its interior is polarised across the layers, from interface 2 towards interface 1, and its planes of Hf and Zr alternate. From interface 1 to 2, its planes of 12 cations have 20, 24, 25, 24, 24, 24 and 21 O atoms before, between and after them. The oxide's first layer at interface 1 is polarised the other way, which makes a head-to-head wall about 5 Å in, with an extra O atom. The learned potential PET-MAD annealed its faces from 2200 K, with springs that kept the electrode whole and the layers from mixing. r²SCAN took the lowest of 3 such stacks, tried 14 local disturbances on it (none of the last round lowered it by over 0.06 eV), and relaxed its atoms and period. It is one model, and a real interface has many structures. The Zr atoms at the head-to-head wall can trap electrons, which then count in the charge state of a defect beside them.", "method": "Plane-wave PAW DFT, with waves that fade out about a cutoff of 510 eV and end at 561, a shifted 2×2×1 k-mesh and 0.2 eV of Gaussian smearing, extrapolated to none. The meta-GGA r²SCAN and the screened hybrid HSE06 each relaxed all the atoms, and the meta-GGA LAK is a single point on r²SCAN's structures. Each functional's last run had a search for lower electronic states, and a free spin unless a note says otherwise. A hybrid gives the oxide the widest gap of these, and is the least suited to the metal. The learned potential PET-MAD relaxed 13 starts at this site. r²SCAN relaxed 1 of the resulting forms, and then the lowest with its ions moved as for a higher and a lower charge. HSE06 began from r²SCAN's lowest, from any near rival of another charge, and with those moves if a level lay near the Fermi level. Before r²SCAN's lowest form was chosen, another learned potential relaxed 64 distortions of the best so far, and r²SCAN relaxed 2 of the new forms that it gave. The lattice is the clean stack's. Every formation energy includes r²SCAN's step to a 4×4×1 mesh, which is −0.00 eV. The oxide's band edges are its bulk's in the same functional, lined up by the potential at its inner atoms. The cell is neutral, so any charge on the defect comes from the electrodes, whose Fermi level sets it. Every value is for this cell's 6.3 × 10¹³ defects per cm², with no correction to a lone defect. Inside the oxide that density favours smaller charges, lowers a positive defect's levels and raises a negative one's. No value has vibrations or temperature.", "known_errors": "Against 10 measured barriers for electrons, in stacks with stoichiometric interfaces, HSE06 was 1.34 eV off on average (42% of their size), mostly too low. That failed our check, as it did no better between like cases than predicting no change. Against 8 measured barriers for electrons, in stacks with oxidised interfaces, HSE06 was 0.80 eV off on average (25% of their size), mostly too low. That failed our check, as it did no better between like cases than predicting no change. A defect's shift of the barrier had the measured sign in 9 of 9 cases in HSE06, as a median over sites, though 7 of those medians were under 0.1 eV. No formation energy or size of a shift was checked. Where this model's barriers differ from a real gate's, a defect inside the oxide can take another charge there, and its energy differs by about its charge times that. In r²SCAN, doubling the cell's area (at one k-point) lowered the formation energies of charged defects inside the oxide by 0.07 to 0.21 eV in HfO₂ (four cases, averaging 3.5% of their mean size) and by 0.4 to 0.5 eV in SiO₂ (three, 23%). It moved two in amorphous Al₂O₃ by −0.1 and +0.7 eV, the second of which had rebuilt the small cell's glass, and two at an interface by up to 0.06 eV. A harder search, from other random starts, agreed within 0.02 eV in 22 of 23 sampled cases, and lowered one O vacancy in a glass by 1.4 eV (23%). Both used only PET-MAD. Further starts from another learned potential lowered 5 of 50 cases by over 0.1 eV, by a median of 0.4 eV (19%) and up to 4.8, and the method says whether this case had those. No search annealed, so a lower form can still be missed, above all in a glass.", "notes": ["In HSE06 the bonding also changed over 5 Å from the defect (O150–Hf163), which is particular to this model, and the bands' shifts include that dipole.", "In LAK and r²SCAN the oxide's inner atoms hold a little charge at the Fermi level, in the tails of the electrode's states or in states of their own.", "The clean oxide has filled states of its own in its gap, 1.1 eV under the Fermi level in r²SCAN.", "With a free spin HSE06 makes a false magnet of this electrode (0.19 μB on its average atom), so its values here have no spin."], "conventions": "A formation energy exchanges atoms with graphite and O₂ molecules. A solid element has its r²SCAN structure and no spin. Edges and peaks count from the Fermi level, and the near atoms' places from the defect, with z rising through the oxide from interface 1 to 2. The barrier runs from the Fermi level to the oxide's conduction edge, and HSE06's is for its own relaxed stack. The bands' shift fades towards a far electrode because the two are shorted. A peak is one in the density of Kohn–Sham states on the oxide's atoms near the defect, between −5 and +2.8 eV, and isn't a charge transition level. An orbital of both spins that lay wholly on those atoms would count as two states. The defect's charge state counts from the clean site, and is inferred from the count of electrons, the spin and the electrode's gain of Bader electrons, where those agree. Other charge states are given if they were found within 0.7 eV in r²SCAN, or 0.35 in HSE06. The electrode's gain is a tenth to four fifths of the charge, since the oxide's polarisation offsets part of it, and its outer layer can take part.", "the_site_in_the_clean_stack_in_r²SCAN": [{"atom": "O224", "bonds_angstrom": ["Hf 2.04", "Zr 2.05", "Hf 2.09"], "bader_charge": -1.32}], "formation_energy_eV": {"HSE06": 5.57, "LAK": 6.0, "r²SCAN": 5.87}, "inferred_charge_state": {"HSE06": "−2", "LAK": "−2", "r²SCAN": "−2"}, "electron_barrier_of_the_clean_interface_eV": {"HSE06": 0.44, "LAK": 0.12, "r²SCAN": 0.15}, "agreement_of_the_functionals": {"formation_energy": "the same sign in all, with a spread of 0.43 eV, or 7% of its mean size"}, "relaxed_structure": {"HSE06": {"bonds_angstrom": {"C375": {"Zr200": 2.06, "Hf233": 2.1, "Hf236": 2.1, "Zr197": 2.25}}, "broken_bonds_angstrom": {"O150–Hf163": 2.86, "O166–Zr197": 3.08}, "largest_move_of_a_host_atom_angstrom": {"within 5 Å": 0.6, "beyond": 0.34}, "near_atoms_angstrom": {"C375": [0.0, 0.0, 0.0], "Zr200": [-0.93, -1.27, -1.34], "Hf233": [-1.42, 1.24, 0.92], "Hf236": [1.45, -1.34, 0.73], "Zr197": [1.11, 1.46, -1.3], "O221": [0.0, 2.58, 0.08], "O188": [1.36, -1.58, -1.59], "O209": [-2.68, 0.1, -0.31], "O202": [2.65, 0.23, -0.49], "O187": [0.19, 0.24, -2.83], "O259": [-0.36, 0.79, 2.77], "O223": [0.15, -2.93, -0.05], "O260": [0.36, -1.88, 2.54], "O238": [2.4, -0.01, 2.1], "O212": [-2.4, -2.5, -0.34], "O246": [-2.68, 0.03, 2.24], "O174": [-2.16, -0.46, -2.86]}}, "r²SCAN": {"bonds_angstrom": {"C375": {"Zr200": 2.07, "Hf233": 2.09, "Hf236": 2.1, "Zr197": 2.24}}, "largest_move_of_a_host_atom_angstrom": {"within 5 Å": 0.58, "beyond": 0.27}}}, "other_minima_without_the_electronic_search": {"r²SCAN": [{"eV_higher": 0.08, "bonded_to": "two Hf and two Zr", "spin_in_the_oxide_muB": 0.6}, {"eV_higher": 0.2, "bonded_to": "two Hf and two Zr"}, {"eV_higher": 1.02, "bonded_to": "two Hf and two Zr"}]}, "electrons": {"HSE06": {"oxide_edges_nearest_the_defect_in_the_clean_stack_eV": {"valence": -4.95, "conduction": 0.62}, "those_edges_as_the_layer_of_defects_shifts_them_eV": {"valence": -4.72, "conduction": 0.85}, "peaks_that_it_adds_in_that_gap": [{"eV": -3.49, "state": "filled", "states_on_the_near_atoms": 1.8, "mostly_on": ["C375"]}, {"eV": -3.04, "state": "filled", "states_on_the_near_atoms": 3.6, "mostly_on": ["C375"]}], "bader_electrons_gained_by_the_electrode": -0.88, "bader_charges": {"C375": -1.86, "Zr200": 2.5, "Hf233": 2.62, "Hf236": 2.63, "Zr197": 2.43}, "their_changes_from_the_clean_stack": {"Zr200": -0.22, "Hf233": -0.16, "Hf236": -0.15, "Zr197": 0.17}, "shift_of_the_oxide's_bands_eV_by_distance_from_that_interface": {"4 Å": 0.19, "6 Å": 0.23, "10 Å": 0.18, "12 Å": 0.14, "15 Å": 0.09}}, "LAK": {"oxide_edges_nearest_the_defect_in_the_clean_stack_eV": {"valence": -4.25, "conduction": 0.33}, "those_edges_as_the_layer_of_defects_shifts_them_eV": {"valence": -4.02, "conduction": 0.56}, "peaks_that_it_adds_in_that_gap": [{"eV": -3.07, "state": "filled", "states_on_the_near_atoms": 1.8, "mostly_on": ["C375"]}, {"eV": -2.61, "state": "filled", "states_on_the_near_atoms": 3.5, "mostly_on": ["C375"]}], "bader_electrons_gained_by_the_electrode": -0.81, "bader_charges": {"C375": -1.88, "Zr200": 2.5, "Hf233": 2.64, "Hf236": 2.65, "Zr197": 2.47}, "their_changes_from_the_clean_stack": {"Zr200": -0.21, "Hf233": -0.14, "Hf236": -0.13, "Zr197": 0.26}, "spin_on_the_near_atoms_muB": 0.0, "shift_of_the_oxide's_bands_eV_by_distance_from_that_interface": {"4 Å": 0.21, "6 Å": 0.22, "10 Å": 0.18, "12 Å": 0.14, "15 Å": 0.08}}, "r²SCAN": {"oxide_edges_nearest_the_defect_in_the_clean_stack_eV": {"valence": -4.1, "conduction": 0.35}, "those_edges_as_the_layer_of_defects_shifts_them_eV": {"valence": -3.89, "conduction": 0.57}, "peaks_that_it_adds_in_that_gap": [{"eV": -2.93, "state": "filled", "states_on_the_near_atoms": 1.8, "mostly_on": ["C375"]}, {"eV": -2.47, "state": "filled", "states_on_the_near_atoms": 3.5, "mostly_on": ["C375"]}], "bader_electrons_gained_by_the_electrode": -0.78, "bader_charges": {"C375": -1.81, "Zr200": 2.46, "Hf233": 2.58, "Hf236": 2.59, "Zr197": 2.43}, "their_changes_from_the_clean_stack": {"Zr200": -0.2, "Hf233": -0.15, "Hf236": -0.14, "Zr197": 0.19}, "spin_on_the_near_atoms_muB": 0.0, "shift_of_the_oxide's_bands_eV_by_distance_from_that_interface": {"4 Å": 0.2, "6 Å": 0.22, "10 Å": 0.18, "12 Å": 0.13, "15 Å": 0.08}}}, "run_times": ["search of the defect's forms with the learned potential PET-MAD (374 atoms): 447 s on 16 vCPUs (AMD EPYC).", "relaxation with r²SCAN, 7 runs (374 atoms): 123 to 3,320 s each on 32 vCPUs (AMD EPYC, AMD EPYC 9755, Intel Xeon).", "single point with r²SCAN, 5 runs (374 atoms): 500 to 2,601 s each on 32 vCPUs (AMD EPYC, AMD EPYC 9755).", "relaxations with a learned potential, and not DFT (374 atoms): 12 s on one shared H100.", "single point with HSE06, 3 runs (374 atoms): 132 to 2,319 s each on one H200.", "relaxation with HSE06, 2 runs (374 atoms): 71 to 85 s each on one H100.", "relaxation with HSE06, 2 runs (374 atoms): 2,789 to 3,550 s each on 60 vCPUs (Intel Xeon).", "single point with HSE06 (374 atoms): 143 s on one H100.", "single point with LAK, 3 runs (374 atoms): 1,137 to 3,527 s each on 32 vCPUs (AMD EPYC, AMD EPYC 9755, Intel Xeon)."]}